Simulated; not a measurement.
{"formula": "Fe5Ni6Cu", "space_group": "Cmmm", "property": "magnetocrystalline anisotropy and orbital moments", "method": {"name": "r²SCAN with spin–orbit coupling, in the projected form, by second variation, summed by tetrahedra", "program": "dft", "known_error": "On 20 ferromagnetic metals in our tests, given their measured structures and orders, it had the measured easy direction for 16 and the anisotropy constant within a factor of two for 10, but another order can reverse its sign. r²SCAN has no unique form for spins that can tilt. On 60 random magnets with small cells, in the DFT code but with smearing, older PAW data and coarser k-meshes, the spin–orbit part in its multicollinear form, which we trust less, differed from the projected form's by a median of 21%, and had the other sign for 6. In the projected form, second variation came within 10% of self-consistent runs for 56 of the 58 of those that had both."}, "notes": ["The anisotropy field is 2K/M, the magnetic hardness is √(K/μ₀M²), and the bound on the energy product is for a coercivity as large as that field.", "The anisotropy is for 0 K, and includes the dipolar energy. We haven't tested the orbital moments against measurements.", "An element's sites are numbered as they come in the structure.", "The remaining notes are on the crystal's structure and ground state.", "r²SCAN puts the magnetic metals Cr, Fe and Co too low in energy beside many of their compounds, so one that has been made can seem unstable, most of all where that element is among its competing phases.", "r²SCAN can give a metal moments that are too large, or that the real one lacks, and can choose the wrong order."], "structure": {"cell": {"a": 3.586, "b": 10.813, "c": 6.922}, "sites": [["Fe", "2a", 0, 0, 0], ["Fe", "4i", 0, 0.3308, 0], ["Fe", "4j", 0, 0.3383, 0.5], ["Ni", "4l", 0, 0.5, 0.2498], ["Ni", "8n", 0, 0.1677, 0.2556], ["Cu", "2d", 0, 0, 0.5]], "relaxed_in": "r²SCAN", "starting_structure": "a calculated one from the Alexandria database"}, "values": {"anisotropy_constant_MJ_per_m3": 0.08, "anisotropy_energy_meV_per_magnetic_atom": 0.0061, "easy_axis": "b", "hard_axis": "c", "direction_is_clear_of_the_k_point_error": true, "anisotropy_field_T": 0.12, "magnetic_hardness_parameter": 0.19, "bound_on_the_energy_product_kJ_per_m3": 148, "spin_magnetisation_T": 1.65, "orbital_moments_μB": {"spins along b": {"Fe1": 0.049, "Fe2": 0.051, "Fe3": 0.056, "Ni1": 0.045, "Ni2": 0.045, "Cu": 0.008}, "spins along a": {"Fe1": 0.046, "Fe2": 0.053, "Fe3": 0.053, "Ni1": 0.046, "Ni2": 0.044, "Cu": 0.006}}}, "ground_state": {"method": "r²SCAN", "program": "dft", "energy_above_hull_meV_per_atom": 30, "magnetic_order": "ferromagnetic"}, "notes_on_the_results": {"notes": ["Spin–orbit coupling is added to the collinear state by second variation. In r²SCAN the spin moments within atomic spheres are Fe1 3.01, Fe2 2.98, Fe3 3.11, Ni1 0.78, Ni2 0.80, Cu 0.07 μB. The magnetic atoms are taken to be those of Fe1, Fe2, Fe3, Ni1 and Ni2.", "The easiest direction is b. Spins along a cost 0.0061 meV per magnetic atom more, and along c, the hardest, 0.0230. The barrier between the first two is K = 0.080 MJ/m³, to within about 0.021 from the k-points and how they are summed.", "In meV per magnetic atom, the energy along a less that along b is made of +0.0069 from spin–orbit coupling in second variation with smearing, +0.0004 from removing the smearing and −0.0012 from the dipolar fields between the atoms (without a sample's shape). Half the change in each element's spin–orbit energy is Fe +0.0060, Ni +0.0000, Cu +0.0007. That splits what two elements cause together equally between them, and would add up to the first part if second order were exact.", "Orbital moments are means over a site's atoms, projected on orthogonalised (Löwdin) atomic orbitals, in second variation, and positive where parallel to the atom's spin.", "The dipolar part is summed over the spin density of the run without spin–orbit coupling. It leaves out each atom's field on itself, taking an atom to be all the points that lie nearest to it. With touching spheres as the atoms, it would be −0.0013 meV per magnetic atom, in place of −0.0012.", "In its projected form, r²SCAN sees the spin density only along the direction that is being tested, so a tilt of the spins away from that direction has no exchange field.", "The finest k-mesh has 2,592 points. The directions' energies are summed on it by tetrahedra, which have no smearing but converge more slowly with the k-mesh. The density, the spin and orbital moments and the elements' shares have a Gaussian smearing of 0.1 eV. The PAW data and the cutoff, of 561 eV, are the defaults of the DFT code."]}, "run_times": {"this_property": ["r²SCAN single point (12 atoms, 324 k-points, spin-polarised): 24 s on 8 vCPUs (Intel Xeon).", "NumPy and SciPy, dipolar sum over the spin density: 4 s on 8 vCPUs (Intel Xeon).", "r²SCAN single point with force-theorem magnetic anisotropy, continued from the converged state (12 atoms, 324 k-points, 2,592-point k-mesh for the non-self-consistent bands, spin-polarised): 3.4 min on 8 vCPUs (Intel Xeon).", "Together these used 31 vCPU-minutes."]}}